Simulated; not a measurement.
{"series": "A free film of HfO2 with faces that come from the fluorite cube's {111}, 5 layers of cations thick, at its crystal's own lattice, with 1 × (3 O replaced by 2 N) on each face of the cell", "what_changes": "the phase and its face", "about": "These values are gathered from the members' own records, and the series may have further members that aren't given here. A pair of members is compared in the methods that have both. The methods disagree on it if two put it in opposite orders, each by more than any stated margin, and it's otherwise too close to tell if one is within that margin. Signs are counted likewise. A percentage is null where the mean size is within the margin. Agreement between methods doesn't show that they're right.", "quantities": [{"quantity": "the mean surface energy of its two faces, against free NH3 and H2O at 0 K, in J/m²", "methods_and_checks": ["Single points, in VASP unless another code is named, on r²SCAN+rVV10 structures that the learned potential PET-MAD searched, at 0 K with static nuclei. One-shot HSE06 is HSE06's energy and levels on r²SCAN+rVV10's orbitals, without self-consistency. It hasn't been checked against measurements. A search with twice the effort, from another seed, found a lower form, by over 0.02 J/m², in 3 of 34 films with an ending or moved ions that keep their phase. The largest gain was 0.09 J/m², or 8% of their mean surface energy. The records give the forms so found, but a film with no such start may have missed as much."], "members": [{"member": "monoclinic (P2₁/c), (-111)", "r²SCAN+rVV10": 3.574, "r²SCAN": 3.301, "PBEsol": 3.033, "LDA": 3.4, "one-shot HSE06": 3.013}, {"member": "monoclinic (P2₁/c), (111)", "r²SCAN+rVV10": 3.493, "r²SCAN": 3.213, "PBEsol": 2.954, "LDA": 3.351, "one-shot HSE06": 2.916}, {"member": "polar orthorhombic (Pca2₁), (111)", "note": "Its faces have over 11 μC/cm² of uncancelled charge."}, {"member": "tetragonal (P4₂/nmc), (101)", "note": "A film that we count as having left this phase is 0.12 J/m² lower in r²SCAN+rVV10. Any faces with which it leaves its phase are passed over, so its faces needn't be those that it has at other thicknesses. The bare film that its change counts from is only metastable, 0.09 J/m² over one that has left the phase, in r²SCAN+rVV10.", "r²SCAN+rVV10": 3.417, "r²SCAN": 3.118, "PBEsol": 2.879, "LDA": 3.287, "one-shot HSE06": 2.828}], "agreement": {"margin": 0.02, "all methods": {"on_each_member's_sign": {"agree": 3, "disagree": 0}, "on_each_pair's_order": {"agree": 3, "disagree": 0}}, "r²SCAN against r²SCAN+rVV10": {"on_each_member's_sign": {"agree": 3, "disagree": 0}, "on_each_pair's_order": {"agree": 3, "disagree": 0}, "mean_difference": -0.284, "mean_absolute_difference_as_percent_of_the_mean_size": 8.1, "mean_absolute_difference_in_changes_between_members_as_percent_of_their_mean_size": 16.6}, "PBEsol against r²SCAN+rVV10": {"on_each_member's_sign": {"agree": 3, "disagree": 0}, "on_each_pair's_order": {"agree": 3, "disagree": 0}, "mean_difference": -0.539, "mean_absolute_difference_as_percent_of_the_mean_size": 15.4, "mean_absolute_difference_in_changes_between_members_as_percent_of_their_mean_size": 1.9}, "LDA against r²SCAN+rVV10": {"on_each_member's_sign": {"agree": 3, "disagree": 0}, "on_each_pair's_order": {"agree": 3, "disagree": 0}, "mean_difference": -0.149, "mean_absolute_difference_as_percent_of_the_mean_size": 4.3, "mean_absolute_difference_in_changes_between_members_as_percent_of_their_mean_size": 28.0}, "one-shot HSE06 against r²SCAN+rVV10": {"on_each_member's_sign": {"agree": 3, "disagree": 0}, "on_each_pair's_order": {"agree": 3, "disagree": 0}, "mean_difference": -0.576, "mean_absolute_difference_as_percent_of_the_mean_size": 16.5, "mean_absolute_difference_in_changes_between_members_as_percent_of_their_mean_size": 17.8}}}, {"quantity": "the film's energy over the compound's usual crystal, against free NH3 and H2O at 0 K, in meV per cation", "methods_and_checks": ["Single points, in VASP unless another code is named, on r²SCAN+rVV10 structures that the learned potential PET-MAD searched, at 0 K with static nuclei. One-shot HSE06 is HSE06's energy and levels on r²SCAN+rVV10's orbitals, without self-consistency. It hasn't been checked against measurements. A search with twice the effort, from another seed, found a lower form, by over 0.02 J/m², in 3 of 34 films with an ending or moved ions that keep their phase. The largest gain was 0.09 J/m², or 8% of their mean surface energy. The records give the forms so found, but a film with no such start may have missed as much."], "members": [{"member": "monoclinic (P2₁/c), (-111)", "r²SCAN+rVV10": 971.7, "r²SCAN": 897.5, "PBEsol": 824.6, "LDA": 924.4, "one-shot HSE06": 819.2}, {"member": "monoclinic (P2₁/c), (111)", "r²SCAN+rVV10": 1059.4, "r²SCAN": 974.4, "PBEsol": 896.1, "LDA": 1016.3, "one-shot HSE06": 884.5}, {"member": "polar orthorhombic (Pca2₁), (111)", "note": "Its faces have over 11 μC/cm² of uncancelled charge.", "r²SCAN+rVV10": 1054.5, "r²SCAN": 987.3, "PBEsol": 907.4, "LDA": 1005.8, "one-shot HSE06": 907.0}, {"member": "tetragonal (P4₂/nmc), (101)", "note": "A film that we count as having left this phase is 0.12 J/m² lower in r²SCAN+rVV10. Any faces with which it leaves its phase are passed over, so its faces needn't be those that it has at other thicknesses. The bare film that its change counts from is only metastable, 0.09 J/m² over one that has left the phase, in r²SCAN+rVV10.", "r²SCAN+rVV10": 1081.2, "r²SCAN": 1017.6, "PBEsol": 938.0, "LDA": 1031.8, "one-shot HSE06": 944.4}], "agreement": {"margin": 3.0, "all methods": {"on_each_member's_sign": {"agree": 4, "disagree": 0}, "on_each_pair's_order": {"agree": 5, "disagree": 1}}, "r²SCAN against r²SCAN+rVV10": {"on_each_member's_sign": {"agree": 4, "disagree": 0}, "on_each_pair's_order": {"agree": 5, "disagree": 1}, "mean_difference": -72.5, "mean_absolute_difference_as_percent_of_the_mean_size": 7.0, "mean_absolute_difference_in_changes_between_members_as_percent_of_their_mean_size": 21.4}, "PBEsol against r²SCAN+rVV10": {"on_each_member's_sign": {"agree": 4, "disagree": 0}, "on_each_pair's_order": {"agree": 5, "disagree": 1}, "mean_difference": -150.0, "mean_absolute_difference_as_percent_of_the_mean_size": 14.4, "mean_absolute_difference_in_changes_between_members_as_percent_of_their_mean_size": 18.1}, "LDA against r²SCAN+rVV10": {"on_each_member's_sign": {"agree": 4, "disagree": 0}, "on_each_pair's_order": {"agree": 6, "disagree": 0}, "mean_difference": -47.1, "mean_absolute_difference_as_percent_of_the_mean_size": 4.5, "mean_absolute_difference_in_changes_between_members_as_percent_of_their_mean_size": 6.1}, "one-shot HSE06 against r²SCAN+rVV10": {"on_each_member's_sign": {"agree": 4, "disagree": 0}, "on_each_pair's_order": {"agree": 5, "disagree": 1}, "mean_difference": -153.0, "mean_absolute_difference_as_percent_of_the_mean_size": 14.7, "mean_absolute_difference_in_changes_between_members_as_percent_of_their_mean_size": 35.8}}}, {"quantity": "the film's gap, in eV", "methods_and_checks": ["Single points, in VASP unless another code is named, on r²SCAN+rVV10 structures that the learned potential PET-MAD searched, at 0 K with static nuclei. One-shot HSE06 is HSE06's energy and levels on r²SCAN+rVV10's orbitals, without self-consistency. The crystals' ionisation energies in HSE06, one-shot or self-consistent, against 9 from photoemission on oxides and GaN: 7% off on average (our mark is 10%), and 3 are too large in size; the changes between them are 71% off (mark 50%), and 24 of 27 go the right way. This missed our marks. A search with twice the effort, from another seed, found a lower form, by over 0.02 J/m², in 3 of 34 films with an ending or moved ions that keep their phase. The largest gain was 0.09 J/m², or 8% of their mean surface energy. The records give the forms so found, but a film with no such start may have missed as much. One-shot gaps are wider than self-consistent ones by 10% in TiO2, 32% in CeO2, and within 5% of them in our other compounds that had both."], "members": [{"member": "monoclinic (P2₁/c), (-111)", "r²SCAN+rVV10": 3.52, "one-shot HSE06": 4.39}, {"member": "monoclinic (P2₁/c), (111)", "r²SCAN+rVV10": 4.18, "one-shot HSE06": 5.12}, {"member": "polar orthorhombic (Pca2₁), (111)", "note": "Its faces have over 11 μC/cm² of uncancelled charge.", "r²SCAN+rVV10": 2.73, "one-shot HSE06": 3.62}, {"member": "tetragonal (P4₂/nmc), (101)", "note": "A film that we count as having left this phase is 0.12 J/m² lower in r²SCAN+rVV10. Any faces with which it leaves its phase are passed over, so its faces needn't be those that it has at other thicknesses. The bare film that its change counts from is only metastable, 0.09 J/m² over one that has left the phase, in r²SCAN+rVV10.", "r²SCAN+rVV10": 3.75, "one-shot HSE06": 4.74}], "agreement": {"margin": 0.05, "one-shot HSE06 against r²SCAN+rVV10": {"on_each_member's_sign": {"agree": 4, "disagree": 0}, "on_each_pair's_order": {"agree": 6, "disagree": 0}, "mean_difference": 0.923, "mean_absolute_difference_as_percent_of_the_mean_size": 26.0, "mean_absolute_difference_in_changes_between_members_as_percent_of_their_mean_size": 9.0}}}, {"quantity": "the crystal's ionisation energy through the film's faces, as their mean, in eV", "methods_and_checks": ["Single points, in VASP unless another code is named, on r²SCAN+rVV10 structures that the learned potential PET-MAD searched, at 0 K with static nuclei. One-shot HSE06 is HSE06's energy and levels on r²SCAN+rVV10's orbitals, without self-consistency. The crystals' ionisation energies in HSE06, one-shot or self-consistent, against 9 from photoemission on oxides and GaN: 7% off on average (our mark is 10%), and 3 are too large in size; the changes between them are 71% off (mark 50%), and 24 of 27 go the right way. This missed our marks. A search with twice the effort, from another seed, found a lower form, by over 0.02 J/m², in 3 of 34 films with an ending or moved ions that keep their phase. The largest gain was 0.09 J/m², or 8% of their mean surface energy. The records give the forms so found, but a film with no such start may have missed as much. One-shot gaps are wider than self-consistent ones by 10% in TiO2, 32% in CeO2, and within 5% of them in our other compounds that had both."], "members": [{"member": "monoclinic (P2₁/c), (-111)", "r²SCAN+rVV10": 6.93, "one-shot HSE06": 7.66}, {"member": "monoclinic (P2₁/c), (111)", "r²SCAN+rVV10": 6.71, "one-shot HSE06": 7.44}, {"member": "polar orthorhombic (Pca2₁), (111)", "note": "Its faces have over 11 μC/cm² of uncancelled charge."}, {"member": "tetragonal (P4₂/nmc), (101)", "note": "A film that we count as having left this phase is 0.12 J/m² lower in r²SCAN+rVV10. Any faces with which it leaves its phase are passed over, so its faces needn't be those that it has at other thicknesses. The bare film that its change counts from is only metastable, 0.09 J/m² over one that has left the phase, in r²SCAN+rVV10.", "r²SCAN+rVV10": 7.65, "one-shot HSE06": 8.36}], "agreement": {"margin": 0.05, "one-shot HSE06 against r²SCAN+rVV10": {"on_each_member's_sign": {"agree": 3, "disagree": 0}, "on_each_pair's_order": {"agree": 3, "disagree": 0}, "mean_difference": 0.723, "mean_absolute_difference_as_percent_of_the_mean_size": 10.2, "mean_absolute_difference_in_changes_between_members_as_percent_of_their_mean_size": 2.1}}}, {"quantity": "the energy of the change from the bare film, against free NH3 and H2O at 0 K, in eV for each (3 O replaced by 2 N)", "methods_and_checks": ["Single points, in VASP unless another code is named, on r²SCAN+rVV10 structures that the learned potential PET-MAD searched, at 0 K with static nuclei. One-shot HSE06 is HSE06's energy and levels on r²SCAN+rVV10's orbitals, without self-consistency. It hasn't been checked against measurements. A search with twice the effort, from another seed, found a lower form, by over 0.02 J/m², in 3 of 34 films with an ending or moved ions that keep their phase. The largest gain was 0.09 J/m², or 8% of their mean surface energy. The records give the forms so found, but a film with no such start may have missed as much."], "members": [{"member": "monoclinic (P2₁/c), (-111)", "r²SCAN+rVV10": 5.626, "r²SCAN": 5.542, "PBEsol": 5.042, "LDA": 5.447, "one-shot HSE06": 5.119}, {"member": "monoclinic (P2₁/c), (111)", "r²SCAN+rVV10": 5.348, "r²SCAN": 5.233, "PBEsol": 4.711, "LDA": 5.177, "one-shot HSE06": 4.748}, {"member": "polar orthorhombic (Pca2₁), (111)", "note": "Its faces have over 11 μC/cm² of uncancelled charge.", "r²SCAN+rVV10": 5.154, "r²SCAN": 5.046, "PBEsol": 4.487, "LDA": 4.894, "one-shot HSE06": 4.548}, {"member": "tetragonal (P4₂/nmc), (101)", "note": "A film that we count as having left this phase is 0.12 J/m² lower in r²SCAN+rVV10. Any faces with which it leaves its phase are passed over, so its faces needn't be those that it has at other thicknesses. The bare film that its change counts from is only metastable, 0.09 J/m² over one that has left the phase, in r²SCAN+rVV10.", "r²SCAN+rVV10": 5.19, "r²SCAN": 5.03, "PBEsol": 4.568, "LDA": 5.05, "one-shot HSE06": 4.534}], "agreement": {"margin": 0.03, "all methods": {"on_each_member's_sign": {"agree": 4, "disagree": 0}, "on_each_pair's_order": {"agree": 5, "disagree": 0, "too_close_to_tell": 1}}, "r²SCAN against r²SCAN+rVV10": {"on_each_member's_sign": {"agree": 4, "disagree": 0}, "on_each_pair's_order": {"agree": 5, "disagree": 0, "too_close_to_tell": 1}, "mean_difference": -0.117, "mean_absolute_difference_as_percent_of_the_mean_size": 2.2, "mean_absolute_difference_in_changes_between_members_as_percent_of_their_mean_size": 14.9}, "PBEsol against r²SCAN+rVV10": {"on_each_member's_sign": {"agree": 4, "disagree": 0}, "on_each_pair's_order": {"agree": 6, "disagree": 0}, "mean_difference": -0.628, "mean_absolute_difference_as_percent_of_the_mean_size": 11.8, "mean_absolute_difference_in_changes_between_members_as_percent_of_their_mean_size": 16.8}, "LDA against r²SCAN+rVV10": {"on_each_member's_sign": {"agree": 4, "disagree": 0}, "on_each_pair's_order": {"agree": 6, "disagree": 0}, "mean_difference": -0.188, "mean_absolute_difference_as_percent_of_the_mean_size": 3.5, "mean_absolute_difference_in_changes_between_members_as_percent_of_their_mean_size": 23.4}, "one-shot HSE06 against r²SCAN+rVV10": {"on_each_member's_sign": {"agree": 4, "disagree": 0}, "on_each_pair's_order": {"agree": 5, "disagree": 0, "too_close_to_tell": 1}, "mean_difference": -0.592, "mean_absolute_difference_as_percent_of_the_mean_size": 11.1, "mean_absolute_difference_in_changes_between_members_as_percent_of_their_mean_size": 28.8}}}, {"quantity": "the mean surface stress, in N/m", "methods_and_checks": ["Single points, in VASP unless another code is named, on r²SCAN+rVV10 structures that the learned potential PET-MAD searched, at 0 K with static nuclei. One-shot HSE06 is HSE06's energy and levels on r²SCAN+rVV10's orbitals, without self-consistency. It hasn't been checked against measurements. A search with twice the effort, from another seed, found a lower form, by over 0.02 J/m², in 3 of 34 films with an ending or moved ions that keep their phase. The largest gain was 0.09 J/m², or 8% of their mean surface energy. The records give the forms so found, but a film with no such start may have missed as much."], "members": [{"member": "monoclinic (P2₁/c), (-111)", "r²SCAN+rVV10": 3.78}, {"member": "monoclinic (P2₁/c), (111)", "r²SCAN+rVV10": 3.89}, {"member": "polar orthorhombic (Pca2₁), (111)", "note": "Its faces have over 11 μC/cm² of uncancelled charge."}, {"member": "tetragonal (P4₂/nmc), (101)", "note": "A film that we count as having left this phase is 0.12 J/m² lower in r²SCAN+rVV10. Any faces with which it leaves its phase are passed over, so its faces needn't be those that it has at other thicknesses. The bare film that its change counts from is only metastable, 0.09 J/m² over one that has left the phase, in r²SCAN+rVV10.", "r²SCAN+rVV10": 5.06}]}]}